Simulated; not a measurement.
{"material": "amorphous Si₈₃Ca₁₇ oxynitride with 61% N", "family": "silicate glasses and oxynitrides", "design": {"base": "Si", "second": "Ca", "second_percent": 17, "third": null, "third_percent": 0, "fourth": null, "fourth_percent": 0, "nitrogen": 61}, "nominal_atomic_percent": {"Ca": 7.08, "N": 35.61, "O": 22.77, "Si": 34.55}, "method": "One cell of this glass, which learned potentials quenched from the melt and DFT then relaxed. One cell's values scatter about the glass's. Springs kept the hot anions from pairing. So fast a quench leaves more disorder than a real glass has, and the composition may really crystallise or unmix. VASP then calculated the cells in r²SCAN+rVV10 at one k-point, without spin. A cell counts as relaxed if no force is over 0.15 eV/Å. A learned potential proposes how the ions follow a strain or a field, and directions in which it slides are pinned. That can leave one cell's modulus a fifth too high. The moduli are Voigt's averages, an upper bound. Neighbours are counted within 1.32 times the cation's usual distance to its three nearest anions, and their means are over the cations. The mean bond length averages each kind of bond's median. The formation energy is from the elements' crystals and molecules, whose runs had their own cutoff and k-meshes, with no correction. The electrons' responses are plain r²SCAN's. The spectrum is of independent electrons on a finer mesh, with the empty bands raised by HSE06's shift. Tauc's line is fitted where α is 30,000 to 200,000 per cm, and no gap is given where it ends well below the cells' lowest transitions. The index is at 633 nm, from ε∞ in a finite field, with that spectrum's dispersion.", "check_against_measurements": {"summary": "Against measurements on dense films and bulk glasses of oxides and oxynitrides, this method's mean error, and its root-mean-square error in a change, were: density 1% low and 5% (45 cases); Young's modulus 18% low and 21% (29 cases); index 1% high and 3% (34 cases); dielectric constant κ 3% low and 37% (76 cases); Tauc gap 13% low and 23% (31 cases, and 1 with no value). Over amorphous materials of all sorts, they were 1% high and 2% for 50 bond lengths, and 1% high and 13% for 53 coordination numbers. No formation energy or thermal conductivity was compared.", "properties": {"density": {"bar": "met", "least_change_taken_as_resolved": "12%"}, "Young's modulus": {"bar": "missed, with an error in a change of 21% (23% among films), against a bar of 11% and 64% for predicting no change", "least_change_taken_as_resolved": "26%"}, "refractive index": {"bar": "missed, with an error in a change of 4.1% among films, against a bar of 3.5% and 19% for predicting no change", "least_change_taken_as_resolved": "7%"}, "dielectric constant κ": {"bar": "missed, with an error in a change of 37% (45% among films), against a bar of 15% and 90% for predicting no change", "least_change_taken_as_resolved": "45%"}, "Tauc gap": {"bar": "missed, with an error in a change of 23%, against a bar of 9% and 39% for predicting no change", "least_change_taken_as_resolved": "26%"}, "mean bond length": {"bar": "missed, with an error in a change of 2.7% among films, against a bar of 2% and 22% for predicting no change", "least_change_taken_as_resolved": "4%"}, "mean coordination number": {"bar": "missed, with an error in a change of 13% (15% among films), against a bar of 10% and 69% for predicting no change", "least_change_taken_as_resolved": "17%"}}}, "atoms_in_the_cell": {"Ca": 7, "N": 36, "O": 23, "Si": 35}, "density_g_per_cm3": 2.717, "youngs_modulus_gpa": 128.295, "mean_coordination": 4.286, "mean_bond_length_angstrom": 1.887, "formation_energy_ev_per_atom": -1.837, "static_dielectric_constant": 8.606, "refractive_index": 1.815, "tauc_gap_ev": 5.071, "bulk_modulus_gpa": 87.356, "shear_modulus_gpa": 51.105, "electronic_dielectric_constant": 3.215, "hse06_gap_between_levels_at_gamma_ev": 4.259, "failures": [], "structure_from_the_learned_potential": {"cubic_cell_side_angstrom": 10.954, "positions_angstrom": {"Ca": [[2.084, 7.008, 7.316], [1.885, 6.947, 4.029], [7.171, 6.452, 7.908], [1.034, 3.611, 5.199], [7.59, 3.268, 5.403], [4.705, 9.895, 0.008], [0.394, 7.619, 0.715]], "N": [[0.279, 9.13, 9.014], [7.769, 0.02, 7.293], [6.764, 7.945, 3.2], [5.402, 1.623, 5.643], [10.263, 7.884, 6.795], [3.533, 2.226, 3.392], [2.361, 10.723, 7.497], [8.744, 4.017, 2.662], [8.727, 1.686, 4.142], [6.885, 3.938, 0.46], [0.705, 9.015, 4.657], [10.657, 10.941, 6.526], [2.212, 4.8, 3.088], [4.596, 4.227, 4.413], [1.382, 10.834, 10.356], [8.296, 6.221, 1.723], [10.002, 1.223, 1.678], [8.951, 5.325, 6.829], [3.867, 1.206, 10.496], [10.189, 1.026, 8.933], [0.242, 3.03, 2.939], [5.127, 9.706, 6.472], [6.61, 10.449, 4.531], [8.929, 6.553, 4.485], [9.363, 10.034, 10.843], [5.23, 4.613, 9.74], [6.727, 10.161, 9.778], [8.004, 10.459, 2.458], [3.377, 8.963, 8.928], [8.53, 8.007, 9.094], [10.588, 3.962, 8.787], [1.46, 0.217, 2.872], [6.355, 2.01, 9.205], [0.891, 5.076, 0.482], [9.053, 2.527, 7.003], [8.855, 9.779, 5.109]], "O": [[1.923, 1.304, 5.225], [1.8, 2.073, 1.08], [7.226, 8.39, 0.566], [3.598, 6.557, 5.543], [2.838, 5.333, 8.328], [3.945, 2.891, 8.181], [10.822, 6.552, 9.401], [7.78, 4.284, 8.772], [4.362, 4.15, 1.513], [5.668, 6.367, 1.049], [10.834, 5.829, 2.778], [0.963, 2.226, 7.185], [4.951, 0.386, 8.244], [1.797, 8.404, 2.277], [1.58, 2.453, 9.625], [0.504, 5.784, 5.635], [5.246, 9.939, 2.078], [5.161, 4.983, 7.065], [10.483, 9.487, 2.139], [3.792, 10.678, 4.339], [9.349, 4.622, 10.865], [7.211, 8.069, 6.077], [6.346, 5.974, 5.07]], "Si": [[4.16, 4.505, 8.367], [0.686, 1.549, 2.1], [10.424, 9.384, 5.732], [9.353, 0.898, 7.354], [9.954, 6.35, 5.96], [9.235, 5.701, 3.059], [8.282, 4.606, 1.092], [7.961, 9.133, 10.213], [1.26, 0.7, 6.604], [9.158, 3.992, 7.825], [4.614, 1.771, 9.151], [6.688, 3.573, 9.73], [0.91, 9.516, 3.066], [6.535, 9.651, 2.901], [10.105, 7.877, 8.549], [8.279, 0.085, 4.061], [9.386, 10.563, 1.51], [5.116, 10.9, 5.281], [5.406, 4.843, 0.505], [1.898, 9.831, 8.978], [9.507, 2.47, 2.885], [2.696, 0.79, 3.855], [4.822, 5.548, 5.527], [3.587, 3.943, 2.911], [2.236, 1.377, 10.634], [6.955, 7.223, 1.634], [4.58, 2.586, 4.67], [7.336, 7.219, 4.651], [3.989, 10.012, 7.687], [6.68, 0.368, 8.635], [7.358, 9.738, 6.063], [10.657, 10.59, 9.848], [10.781, 5.008, 10.152], [0.861, 4.593, 2.095], [0.297, 2.417, 8.689]]}}, "structure_relaxed_by_dft": {"cubic_cell_side_angstrom": 10.928, "positions_angstrom": {"Ca": [[2.053, 6.995, 7.269], [1.9, 6.934, 3.989], [7.138, 6.453, 7.894], [1.083, 3.626, 5.183], [7.544, 3.257, 5.391], [4.685, 9.884, 0.019], [0.392, 7.579, 0.694]], "N": [[0.271, 9.107, 9.029], [7.768, 10.928, 7.276], [6.748, 7.925, 3.191], [5.406, 1.588, 5.643], [10.263, 7.876, 6.778], [3.543, 2.199, 3.381], [2.332, 10.688, 7.492], [8.727, 4.015, 2.68], [8.696, 1.687, 4.146], [6.877, 3.921, 0.465], [0.728, 8.991, 4.637], [10.627, 10.92, 6.502], [2.217, 4.788, 3.089], [4.587, 4.192, 4.426], [1.37, 10.831, 10.347], [8.288, 6.212, 1.705], [9.975, 1.224, 1.691], [8.924, 5.331, 6.805], [3.865, 1.207, 10.471], [10.173, 1.037, 8.905], [0.245, 3.029, 2.943], [5.06, 9.64, 6.459], [6.599, 10.406, 4.537], [8.921, 6.566, 4.468], [9.309, 10.034, 10.812], [5.211, 4.589, 9.726], [6.676, 10.123, 9.734], [7.954, 10.458, 2.439], [3.378, 8.959, 8.95], [8.506, 7.991, 9.069], [10.572, 3.964, 8.749], [1.468, 0.207, 2.833], [6.352, 2.007, 9.172], [0.918, 5.076, 0.475], [8.994, 2.53, 6.989], [8.863, 9.745, 5.064]], "O": [[1.924, 1.283, 5.198], [1.799, 2.097, 1.085], [7.172, 8.374, 0.552], [3.576, 6.524, 5.525], [2.822, 5.344, 8.319], [3.94, 2.891, 8.143], [10.786, 6.532, 9.375], [7.768, 4.301, 8.76], [4.354, 4.107, 1.519], [5.649, 6.329, 1.077], [10.825, 5.818, 2.769], [0.959, 2.235, 7.144], [4.932, 0.392, 8.217], [1.777, 8.377, 2.239], [1.587, 2.464, 9.596], [0.511, 5.775, 5.613], [5.206, 9.915, 2.093], [5.15, 4.98, 7.059], [10.433, 9.471, 2.142], [3.788, 10.631, 4.326], [9.357, 4.554, 10.862], [7.209, 8.053, 6.075], [6.328, 5.962, 5.057]], "Si": [[4.143, 4.505, 8.358], [0.687, 1.552, 2.097], [10.421, 9.362, 5.71], [9.332, 0.908, 7.328], [9.935, 6.348, 5.939], [9.225, 5.702, 3.049], [8.275, 4.584, 1.099], [7.921, 9.114, 10.18], [1.255, 0.698, 6.581], [9.132, 3.998, 7.799], [4.609, 1.777, 9.127], [6.686, 3.567, 9.709], [0.902, 9.492, 3.043], [6.507, 9.626, 2.896], [10.082, 7.861, 8.531], [8.26, 0.086, 4.046], [9.343, 10.546, 1.502], [5.098, 10.843, 5.289], [5.391, 4.812, 0.515], [1.886, 9.806, 8.987], [9.488, 2.468, 2.898], [2.699, 0.767, 3.828], [4.81, 5.522, 5.516], [3.582, 3.913, 2.922], [2.238, 1.393, 10.614], [6.937, 7.205, 1.629], [4.578, 2.547, 4.674], [7.323, 7.205, 4.642], [3.962, 9.99, 7.68], [6.664, 0.365, 8.599], [7.397, 9.714, 6.035], [10.621, 10.579, 9.833], [10.771, 4.989, 10.125], [0.873, 4.579, 2.088], [0.306, 2.423, 8.657]]}}, "run_times": ["melt and quench on the learned potential PET-MAD-S 1.6 (with VASP's single points, to correct its pressure), 6 runs (96 to 101 atoms): 5,778 to 6,545 s each on 4 vCPUs (AMD EPYC).", "r²SCAN+rVV10 relaxation in VASP, 6 runs (96 to 101 atoms): 216 to 523 s each on 16 vCPUs (AMD EPYC, Intel Xeon).", "r²SCAN response to a field in VASP, 4 runs (101 atoms): 844 to 1,541 s each on 16 vCPUs (AMD EPYC, Intel Xeon).", "r²SCAN+rVV10 force constants in VASP, 4 runs (101 atoms): 485 to 523 s each on 16 vCPUs (AMD EPYC).", "r²SCAN+rVV10 elastic constants in VASP, 6 runs (96 to 101 atoms): 694 to 1,055 s each on 16 vCPUs (AMD EPYC, Intel Xeon).", "HSE06 levels in VASP, 4 runs (101 atoms): 98 to 147 s each on 16 vCPUs (AMD EPYC, Intel Xeon).", "r²SCAN optical spectrum in VASP, 4 runs (101 atoms): 496 to 603 s each on 16 vCPUs (AMD EPYC)."]}